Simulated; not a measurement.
{"formula": "ScFe4Ga8", "space_group": "I4/mmm", "property": "electric field gradients and quadrupole couplings", "method": {"name": "r²SCAN", "program": "dft", "known_error": "In our tests on 74 crystals, none a known magnet or with a U, 83 quadrupole couplings lay typically 10% from the measured ones, but small ones can be far off, and in four salts with nearly degenerate d orbitals Fe's Mössbauer splittings were mostly 1.6 to 3 times too large."}, "notes": ["The gradients are for atoms at rest. Vzz is the tensor's principal value of largest size. A coupling is the size of eQVzz/h, for the isotope's tabulated quadrupole moment Q (Stone, IAEA, INDC(NDS)-0833, 2021). A site's number counts its element's sites in the structure's order.", "The gradients are those of the magnetic state, whose order, uneven filling of the orbitals or slight distortion can give a site a gradient or an asymmetry that the structure's symmetry forbids. Where it makes a site's atoms differ, the largest is given. An NQR line leaves out the hyperfine field of that order, which would split it.", "The remaining notes are on the crystal's structure and ground state.", "r²SCAN puts the magnetic metals Cr, Fe and Co too low in energy beside many of their compounds, so one that has been made can seem unstable, most of all where that element is among its competing phases.", "r²SCAN can give a metal moments that are too large, or that the real one lacks, and can choose the wrong order."], "caution": "Some of these results are doubtful; see the notes after them.", "structure": {"cell": {"a": 8.594, "c": 5.073}, "sites": [["Sc", "2a", 0, 0, 0], ["Fe", "8f", 0.25, 0.25, 0.25], ["Ga", "8i", 0.3303, 0, 0], ["Ga", "8j", 0.277, 0.5, 0]], "relaxed_in": "r²SCAN", "starting_structure": "a calculated one from the Alexandria database"}, "values": {"sites": {"Sc": {"Vzz_1e21_V_per_m2": 2.4, "asymmetry": 0.0, "isotope": "45Sc", "quadrupole_coupling_size_MHz": 12.7, "highest_NQR_line_MHz": 2.73}, "Fe": {"Vzz_1e21_V_per_m2": -1.69, "asymmetry": 0.61}, "Ga1": {"Vzz_1e21_V_per_m2": -8.27, "asymmetry": 0.1, "Vzz_axis": "at right angles to c", "isotope": "69Ga", "quadrupole_coupling_size_MHz": 34.2, "highest_NQR_line_MHz": 17.1}, "Ga2": {"Vzz_1e21_V_per_m2": 9.36, "asymmetry": 0.78, "Vzz_axis": "at right angles to c", "isotope": "69Ga", "quadrupole_coupling_size_MHz": 38.7, "highest_NQR_line_MHz": 21.2}}}, "ground_state": {"method": "r²SCAN", "program": "dft", "energy_above_hull_meV_per_atom": 38, "magnetic_order": "ferromagnetic"}, "notes_on_the_results": {"notes": ["By Löwdin's projections, Ga1's p orbital along the axis of Vzz holds 0.89 electrons, and the two across it 0.70 each on average; Ga2's p orbital along the axis of Vzz holds 0.67 electrons, and the two across it 0.85 each on average. These counts move charge from anions to cations, so they compare only between sites with like neighbours, and to about 0.03 electron. In our tests an imbalance of under 0.2 electron followed the gradient poorly.", "At Sc and Fe, a coarser mesh of k-points may change the gradient by up to a quarter, or by 0.04 × 10²¹ V/m² where it is small."]}, "run_times": {"this_property": ["r²SCAN single point with electric field gradients, 2 runs (13 atoms, spin-polarised): 29 s (500 k-points) and 41 s (1,215 k-points) on 16 vCPUs (AMD EPYC).", "r²SCAN single point (13 atoms, 640 k-points, spin-polarised): 27 s on 16 vCPUs (AMD EPYC).", "Together these used 26 vCPU-minutes."]}}